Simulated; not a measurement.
{"formula": "MnV3S8", "space_group": "P6_3mc", "property": "orbital make-up of the electronic states", "method": {"name": "r²SCAN, with Löwdin's projections of the states", "program": "our DFT code", "known_error": "In our tests on 61 crystals, our DFT code and VASP agreed within 0.05 eV on a centre and 1 point on a share nine times in ten, but another choice of orbitals often changes a share by 10 to 60% of itself, and typically moves a centre by 0.1 eV, or by 0.3 for an early metal's d and 0.7 for a metal's p."}, "notes": ["Our DFT code projects the states on free atoms' orbitals, made orthogonal by Löwdin's method, and our own script averages over energy, so counts and shares are approximate.", "A shell's centre is the mean energy of the middle 80% of its filled states, over all its element's atoms, and its marks are the means around their 10% and 90% points. Its count includes its share of the bonds, so a formally empty shell has one too.", "Energies are from the Fermi level, and states are counted down to −12 eV, or −17 for V 3d and S 3p. A shell may have gaps between its marks, so its centre is a mean and needn't be a level. Weight in a distant band can pull a mark far out, and the centre too.", "Densities of states are of both spins, and are converged to about 5%, except beside narrow peaks and in dips. Those at the Fermi level are averaged over about 0.1 eV, so beside a steep edge they take in its tail.", "The rest of the states lies in shells that aren't named, such as most elements' outer s, or in no orbital, as between the atoms. Most metals' empty p shells aren't projected on, so their neighbours' counts and shares take in part of that weight.", "The remaining notes are on the crystal's structure and ground state.", "r²SCAN can give a metal moments that are too large, or that the real one lacks, and can choose the wrong order."], "caution": "The crystal's structure or ground state is in some doubt; see the notes after the results.", "structure": {"cell": {"a": 6.748, "c": 11.079}, "sites": [["Mn", "2b", "1/3", "2/3", 0], ["V", "6c", 0.1818, 0.8182, 0.2685], ["S", "2a", 0, 0, 0.1628], ["S", "2b", "1/3", "2/3", 0.403], ["S", "6c", 0.1694, 0.8306, 0.8732], ["S", "6c", 0.4897, 0.5103, 0.1307]], "relaxed_in": "r²SCAN", "starting_structure": "a calculated one from the Alexandria database"}, "values": {"filled_shells": {"Mn 3d": {"electrons_per_atom": 5.3, "centre_eV": -3.59, "lower_mark_eV": -5.0, "upper_mark_eV": -1.7}, "V 3d": {"electrons_per_atom": 3.7, "centre_eV": -2.57, "lower_mark_eV": -6.5, "upper_mark_eV": -0.4}, "S 3p": {"electrons_per_atom": 4.5, "centre_eV": -3.14, "lower_mark_eV": -5.2, "upper_mark_eV": -1.1}}, "states_at_the_fermi_level_per_eV_per_atom": 0.12, "mean_states_per_eV_per_atom_in_ranges_from_the_fermi_level": {"−1.5 to 0 eV": 0.58, "−0.3 to 0 eV": 0.27, "0 to 0.3 eV": 0.28, "0 to 1.5 eV": 0.65}, "shares_at_the_fermi_level_percent": {"V 3d": 49, "S 3p": 44, "Mn 3d": 4, "the rest": 3}, "states_at_the_fermi_level_per_eV_per_atom_of_its_element": {"Mn 3d": 0.055, "V 3d": 0.24, "S 3p": 0.08}}, "ground_state": {"method": "r²SCAN", "program": "our DFT code", "energy_above_hull_meV_per_atom": 70, "magnetic_order": "ferromagnetic"}, "notes_on_the_results": {"notes": ["Within 1.5 eV of the Fermi level the density of states, per eV and atom and averaged over about 0.1 eV, is highest (1.15) at +1.45 eV. Within 1.5 eV of the Fermi level it is lowest (0.12) at the Fermi level.", "The remaining notes are on the crystal's structure and ground state.", "The ground state's bands, in r²SCAN, touch or overlap only slightly, and that functional can close a real gap."]}, "run_times": {"this_property": ["Our DFT code, r²SCAN single point with density of states (24 atoms, 144 k-points, 726-point k-mesh for the density of states, spin-polarised): 2.3 min on 16 vCPUs (AMD EPYC)."]}}